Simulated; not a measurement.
{"molecule": "SiH3(NHtBu)", "what": "The cross section and rate for the ionisation of (tert-butylamino)silane by electrons, with its polarisability, in the gas", "formula": "C4H13NSi", "ligands": {"NHtBu": "tert-butylamido"}, "about": "Each species is calculated as one molecule in vacuum, in its lowest form found. Molecules are chosen to fill series, and some have never been made.", "series": ["The ions of MH3(NHtBu), in the gas", "The ions of Si(NHtBu)X3, in the gas", "The ions of SiH3X, in the gas", "The ions of SiHₙ(NHtBu), in the gas", "The ions of SiH₄₋ₙ(NHtBu)ₙ, in the gas"], "method": {"structure": "The lowest form found of the neutral, a singlet, from starts that the learned potential OrbMol-v2 proposed. It was relaxed in ωB97X-D3(BJ), in PySCF.", "cross_section": "The binary-encounter-Bethe (BEB) model of Kim and Rudd (Phys. Rev. A 50, 3954), a formula with no fitted constant, on the binding and kinetic energies of Hartree–Fock orbitals from PySCF 2.15.1. Those are in def2-TZVP. The level with the largest share (99%) of the orbital that ωB97X-D3(BJ)'s ion lacks is moved to ωB97M-V's vertical ionisation energy, as is any that lies above that, and the others keep Hartree–Fock's energies, which are often too deep. The rates depend strongly on those levels, so they're rougher than the peak. It's the total over all the ions that a collision gives, but leaves out excitation followed by autoionisation. Orbitals of like energies are listed together. Atoms beyond Ne have that basis uncontracted, and SBKJC core potentials, after Huo and Kim (Chem. Phys. Lett. 319, 576). Ionisation from those cores is left out.", "on_G₀W₀'s_levels": "The same sum, on ωB97X-D3(BJ)'s orbitals in that basis, with their binding energies from PySCF's G₀W₀ (density-fitted, by analytic continuation), and with no level moved. Each estimates a band of the photoelectron spectrum, without spin–orbit coupling, though beyond about 20 eV a real band often breaks up into satellites. Levels that DFT puts deeper than 40 eV only keep DFT's energies, and are marked so. A level's make-up is Löwdin's, in the free atoms' orbitals.", "dipole_and_polarisability": "ωB97M-V without its VV10 term, in PySCF, with all electrons in x2c-TZVPPall and diffuse functions. The polarisability is the electronic part alone, from the dipole in small static fields."}, "checks_against_measurements": ["On 13 measured peak cross sections of main-group molecules (etchants, CO2 and halides of Si, Ga, Ge and Sn), BEB on Hartree–Fock's levels is off by a mean of 1.54 Å² (20.6%), and it misses the limits that were set beforehand (20% in values, 50% in their differences, and 85% of those with the right sign). Its mean signed error is -9.8%, and its largest is 3.71 Å². Its differences between related molecules are 38% off, and 10 of the 11 that are clearly not zero have the right sign. On those 13, BEB on G₀W₀'s levels is off by 22.7%, and misses the limits too. On 7 more (alcohols, oxides of nitrogen and C2H2), which are too few to judge, the two are off by 12.5% and 20.6%, or 16.1% and 19.5% with a rough value for SiMe4.", "The rates, and the cross sections away from the peak, aren't checked.", "On 240 measured photoelectron bands up to 20 eV, of 50 small closed-shell molecules with no metal (matched in order), G₀W₀ is off by a mean of 0.24 eV (1.6%) and at most 1.0 eV, which passes the limit of 3% that was set beforehand. On 58 measured first bands of closed shells, many with heavy atoms, G₀W₀ is off by a mean of 0.15 eV (1.3%) and at most 0.5 eV, which passes the limit of 3% that was set beforehand. Radicals' aren't checked.", "On 16 measured polarisabilities (of hydrides, halides, three metallocenes and OsO4), ωB97M-V is off by a mean of 0.31 Å³ (3.6%), which passes the limit of 6% that was set beforehand, as do its trends. It had no case like this one, so this counts as unchecked."], "vertical_ionisation_energy_eV": {"ωB97M-V": 8.8, "PBE0-D3(BJ)": 8.58, "r²SCAN-D4": 8.47, "B2GP-PLYP-D3(BJ)": 8.79, "CCSD(T)": 8.89}, "Hartree–Fock_orbitals_[binding_eV,kinetic_eV,electrons]": [[10.0, 40.3, 2, "moved to the ionisation energy"], [12.5, 29.8, 2], [12.8, 24.1, 4], [13.3, 28.2, 2], [13.7, 31.6, 2], [14.0, 28.3, 2], [14.4, 30.1, 2], [14.9, 26.5, 2], [15.4, 27.0, 2], [16.6, 25.7, 4], [17.5, 28.4, 2], [19.3, 22.4, 2], [20.9, 33.1, 2], [25.4, 34.5, 4], [28.1, 40.2, 2], [32.3, 43.3, 2], [305.6, 435.9, 8], [422.5, 601.8, 2]], "BEB_cross_section_Å²": {"10 eV": 0.186, "12 eV": 0.501, "15 eV": 1.78, "20 eV": 5.49, "30 eV": 11.2, "50 eV": 15.8, "70 eV": 16.8, "100 eV": 16.3, "200 eV": 12.8, "500 eV": 7.44, "1000 eV": 4.49}, "its_peak": {"eV": 74, "Å²": 16.8}, "BEB_rate_coefficient_for_Maxwellian_electrons_m³_per_s": {"kT = 2 eV": {"value": 3.5e-16, "with_the_methods'_highest_and_lowest_ionisation_energies": [3.3e-16, 4e-16]}, "kT = 3 eV": {"value": 2.8e-15, "with_the_methods'_highest_and_lowest_ionisation_energies": [2.8e-15, 3.1e-15]}, "kT = 5 eV": {"value": 2e-14, "with_the_methods'_highest_and_lowest_ionisation_energies": [2e-14, 2e-14]}, "kT = 10 eV": {"value": 1.1e-13, "with_the_methods'_highest_and_lowest_ionisation_energies": [1.1e-13, 1.1e-13]}}, "on_G₀W₀'s_levels": {"G₀W₀_levels_[binding_eV,kinetic_eV,electrons,make-up]": [[9.1, 41.6, 2, "69% N 2p"], [11.8, 31.7, 2, "50% C 2p, 33% H 1s"], [12.2, 24.8, 4, "42% H 1s, 30% C 2p"], [12.5, 26.8, 2, "37% H 1s, 34% C 2p"], [12.9, 31.7, 2, "37% C 2p, 31% H 1s"], [13.3, 29.0, 2, "56% C 2p, 41% H 1s"], [13.6, 31.2, 2, "49% C 2p, 37% H 1s"], [14.1, 26.9, 2, "56% C 2p, 34% H 1s"], [14.5, 27.6, 2, "42% C 2p, 32% H 1s"], [15.5, 26.4, 4, "56% C 2p, 26% H 1s"], [16.2, 29.1, 2, "53% C 2p, 23% H 1s"], [17.8, 24.5, 2, "33% H 1s, 27% N 2p"], [18.9, 31.6, 2, "26% H 1s, 22% N 2p"], [22.5, 35.3, 4, "46% C 2s, 32% H 1s"], [24.4, 41.2, 2, "36% C 2s, 21% H 1s"], [27.6, 43.5, 2, "36% N 2s, 31% C 2s"], [279.7, 435.5, 8, "99% C 1s", "DFT's"], [391.4, 601.3, 2, "100% N 1s", "DFT's"]], "BEB_cross_section_Å²": {"10 eV": 0.125, "12 eV": 0.431, "15 eV": 2.28, "20 eV": 6.59, "30 eV": 12.8, "50 eV": 17.6, "70 eV": 18.5, "100 eV": 17.8, "200 eV": 13.9, "500 eV": 8.03, "1000 eV": 4.83}, "its_peak": {"eV": 71, "Å²": 18.5}, "BEB_rate_coefficient_for_Maxwellian_electrons_m³_per_s": {"kT = 2 eV": 3.7e-16, "kT = 3 eV": 3.3e-15, "kT = 5 eV": 2.3e-14, "kT = 10 eV": 1.3e-13}, "agreement": "Its first level, at 9.10 eV, is 3% above ωB97M-V's vertical ionisation energy. Its peak is 10% above that on Hartree–Fock's levels, and its rate at kT = 3 eV is 16% above theirs."}, "in_ωB97M-V": {"dipole_moment_D": 1.36, "mean_polarisability_Å³": 12.9}, "atoms_in_ωB97X-D3(BJ)_Å": "Si 0.000 0.000 0.000; H 0.069 -1.468 -0.223; H -1.415 0.447 -0.094; H 0.730 0.683 -1.111; C -0.006 2.610 1.673; C 1.018 1.573 2.145; C 2.428 1.995 1.704; C 0.963 1.450 3.672; N 0.665 0.269 1.562; H 0.019 2.728 0.576; H -1.025 2.315 1.966; H 0.214 3.595 2.113; H 2.711 2.970 2.136; H 3.173 1.250 2.028; H 2.482 2.074 0.607; H 1.673 0.684 4.025; H -0.047 1.157 3.998; H 1.228 2.404 4.156; H 1.213 -0.488 1.943", "run_times": ["ωB97X-D3(BJ) relaxations of a neutral species, with its vibrations, and its single points in four functionals and with spin–orbit coupling, and its ions at that structure, its Hartree–Fock orbitals and its dipole in small fields, in PySCF (19 atoms): 394 s on 8 vCPUs (Intel Xeon).", "ωB97X-D3(BJ) single points of a neutral and its cation, with the neutral's Hartree–Fock orbitals and G0W0 levels, in PySCF (19 atoms): 108 s on 4 vCPUs (Intel Xeon)."]}